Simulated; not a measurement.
{"formula": "MgSO4·H2O", "space_group": "C2/c", "property": "point defect", "of": {"defect": "F on O's site", "site": ["O", "4e", 0, 0.8812, 0.25]}, "method": {"name": "DD-RSH-CAM supercell at one k-point, with the atoms held where r²SCAN left them after a search in PBEsol, and corrected for its size", "program": "VASP 6.6.1, with our DFT code for the band gap and the permittivities, and pydefect 0.10.1 for the correction", "known_error": "Seventeen donors' levels were 0.19 eV from measured ones on average, but the six deeper than 0.1 eV were 0.4 off and the worst 1.7."}, "notes": ["Only the nearest neighbours are listed, so longer bonds may be left out.", "In our tests on nine oxides of Zn, Cd or main-group metals, DD-RSH-CAM's gap was always wider than the measured one, by 0.7 eV on average. So this gap may be too wide, and levels may lie nearer one edge or both than is given.", "The remaining notes are on the crystal's structure and ground state.", "The gap in r²SCAN is typically 20 to 30% too narrow, by our tests."], "caution": "Some of these results are doubtful; see the notes after them.", "structure": {"cell": {"a": 6.783, "b": 7.775, "c": 7.507, "beta": 116.09}, "sites": [["Mg", "4c", 0.25, 0.25, 0], ["H", "8f", 0.0875, 0.0439, 0.7057], ["S", "4e", 0, 0.4113, 0.25], ["O", "4e", 0, 0.8812, 0.25], ["O", "8f", 0.0259, 0.3037, 0.1013], ["O", "8f", 0.1972, 0.477, 0.8466]], "relaxed_in": "r²SCAN", "starting_structure": "a measured one from the Crystallography Open Database"}, "values": {"host_band_gap_eV": 10.79, "stable_charges": [1, -1], "transition_levels": [{"charges": "+1/-1", "above_valence_band_eV": 5.98, "below_conduction_band_eV": 4.81}]}, "ground_state": {"method": "r²SCAN", "program": "our DFT code", "energy_above_hull_meV_per_atom": 0, "magnetic_order": "none"}, "notes_on_the_results": {"notes": ["Charges from +1 to −1 were calculated, in a supercell of 90 atoms whose images lie 10.3 Å apart. There, at one mean-value k-point, away from Γ, VASP relaxed 13 defect structures with PBEsol, and then, with r²SCAN, the best at each charge that the defect held. A relaxation stops, often at its first step in the second functional, once it is predicted to gain under 4 meV more in the first or 8 meV in the second, and that gain is counted. One that runs out of steps may have up to 50 meV left. The size correction (after Kumagai and Oba) uses a static permittivity of 4.5 to 7.8 by axis. Of three sites it is on the one that is lowest at a charge of +1, by 0.53 and 0.54 eV in PBEsol. Its other charges were started only there, and on another site its levels may differ.", "VASP then ran DD-RSH-CAM on three of the defect's structures and on the perfect cell, with the atoms held. Those are the states that were stable in r²SCAN or might become so, and the hybrid hasn't tested any other charge. The valence-band top is the perfect cell's highest level, moved by r²SCAN's step from its k-point to the true top, and the gap of 10.8 eV is DD-RSH-CAM's by our DFT code. DD-RSH-CAM's share of exact exchange falls from 100% at short range to 42% at long range, which is the inverse of the crystal's electronic permittivity, and is half way between at 0.3 Å.", "As the Fermi level rises through the gap, the defect's charge goes from +1 to −1. (+1/−1) lies 5.98 eV above the valence-band top and 4.81 eV below the conduction-band bottom. It takes more than one electron at once (negative U), and there the charge 0 lies 1.99 eV higher.", "Counting from the valence-band top, the study from r²SCAN's energies, in HSE06's gap of 7.7 eV, has (+1/−1) at 3.88 eV. That puts (+1/−1) 3.79 eV below HSE06's conduction-band bottom.", "At a charge of +1, it has 2 H at 1.59 to 1.63 Å and 2 Mg at 2.09 Å, where O had 2 H at 0.99 Å and 2 Mg at 2.15 Å. At a charge of −1, it has 2 Mg at 1.86 Å and 1 H at 1.99 Å, where O had 2 H at 0.99 Å (of which 1 H is now 2.52 Å away), and lies 0.5 Å off the site, and one H atom has moved 1.9 Å off its site.", "At a charge of +1, DD-RSH-CAM leaves a force of 1.8 eV/Å, net of any in the perfect cell, on an atom, so that state might gain up to some tenths of an eV by relaxing."]}, "run_times": {"this_property": ["Our DFT code, r²SCAN DFPT permittivity and Born charges with their ground state (18 atoms, 63 k-points, further k-points of its own for the field's response): 8 s on 16 vCPUs (AMD EPYC).", "Our DFT code, RPA@r²SCAN dielectric matrix at one q-point with its ground state (18 atoms, 3 k-points, 742 empty bands, 150 eV screening cutoff): 13 s on 16 vCPUs (Intel Xeon).", "Our DFT code, DD-RSH-CAM single point (18 atoms, 30 k-points): 22 s on 16 vCPUs (Intel Xeon).", "Our DFT code, r²SCAN single point (18 atoms, 63 k-points): 14 s on 4 vCPUs (Intel Xeon).", "Our DFT code, HSE06 single point (18 atoms, 30 k-points): 28 s on 16 vCPUs (Intel Xeon).", "Our DFT code, r²SCAN single point with band energies (18 atoms, 135 k-points, bands at 4 k-points): 21 s on 4 vCPUs (Intel Xeon).", "Our DFT code, r²SCAN DFPT Γ-point phonons, permittivity and Born charges with their ground state (18 atoms, 63 k-points, further k-points of its own for the field's response): 24 s on 16 vCPUs (AMD EPYC).", "pydefect, finite-size charge corrections, 14 runs: 2 to 4 s each on 4 vCPUs, summing to 36 s.", "Its runs, timed or not, include those on the perfect crystal, and the semilocal search for the defect's structures."]}}